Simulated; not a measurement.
{"formula": "Y2ScZr", "space_group": "P4mm", "property": "a calculation that gave no result", "of": {"calculation": "magnetocrystalline anisotropy", "settings": {"functional": "r2SCAN", "self-consistent": false}}, "method": {"name": "magnetocrystalline anisotropy, for the crystal as relaxed in r²SCAN", "program": "dft"}, "caution": "The crystal's structure or ground state is in some doubt; see the notes after the results.", "structure": {"cell": {"a": 3.397, "c": 9.819}, "sites": [["Y", "1a", 0, 0, 0], ["Y", "1b", 0.5, 0.5, 0.2841], ["Sc", "1a", 0, 0, 0.5442], ["Zr", "1b", 0.5, 0.5, 0.7571]], "relaxed_in": "r²SCAN", "starting_structure": "a calculated one from the Alexandria database"}, "ground_state": {"method": "r²SCAN", "program": "dft", "energy_above_hull_meV_per_atom": 124, "magnetic_order": "antiferromagnetic"}, "notes_on_the_results": {"notes": ["The anisotropy is not settled, since the spins' response to spin–orbit coupling could not be solved.", "The remaining notes are on the crystal's structure and ground state.", "DFT often gives a metal weak moments that the real one lacks, so this one's may not be real.", "In its magnetic order, a distortion strains the crystal by up to 0.2%, which is averaged out in the structure that is given."]}, "run_times": {"this_calculation": ["r²SCAN single point with force-theorem magnetic anisotropy, stopped by an error, 2 runs (8 atoms, 200 k-points, spin-polarised): 2.1 to 2.3 min each on 16 vCPUs (Intel Xeon)."]}}